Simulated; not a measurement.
{"formula": "TlTaS3", "space_group": "Pnma", "property": "the gap in a hybrid made for molecules, with unscreened exchange at long range", "method": {"name": "a long-range corrected hybrid, starting from the crystal as relaxed in r²SCAN", "program": "dft", "settings": {"hybrid": "LC-wPBE"}, "run_in": "LC-ωPBE", "as_run": ["The DFT code calculated the crystal as relaxed in r²SCAN, with no atom moved, in LC-ωPBE, which has no exact exchange at short range and 100% at long range, on PBE."], "in_general": "CAM-B3LYP (Yanai et al., 2004) and LC-ωPBE (Vydrov and Scuseria, 2006) lack a crystal's screening. Spin–orbit coupling and zero-point motion are left out. Allowing for those, in our tests CAM-B3LYP's gaps were 1 to 3 eV too wide in semiconductors and main-group oxides, and LC-ωPBE's 4 to 5, reaching 5 and 7 with partly filled d shells. CAM-B3LYP was within about 1 eV in alkali halides and alkaline-earth fluorides. The DFT code gives the levels and the moments. Our own scripts find the band edges, taking levels between the k-mesh's points from a like hybrid of shorter range.", "caveats": ["Spin–orbit coupling, which is left out, may narrow this gap. In our tests on 202 insulators with thallium, pooled over methods from PBE and r²SCAN to hybrids and G₀W₀, it took 0.15 eV off the gap in the median, and up to 1.0."]}, "notes": ["The DFT code calculated the crystal as relaxed in r²SCAN, with no atom moved, in LC-ωPBE, which has no exact exchange at short range and 100% at long range, on PBE."], "values": {"band_gap_by_LC-ωPBE_in_eV": 5.41}, "structure": {"cell": {"a": 9.34, "b": 3.519, "c": 14.456}, "sites": [["Tl", "4c", 0.0253, 0.25, 0.1726], ["Ta", "4c", 0.3389, 0.25, 0.9305], ["S", "4c", 0.2461, 0.25, 0.7875], ["S", "4c", 0.3082, 0.25, 0.5], ["S", "4c", 0.479, 0.25, 0.0982]], "relaxed_in": "r²SCAN", "starting_structure": "a measured one from the Crystallography Open Database"}, "notes_on_the_results": {"notes": ["Band gap (LC-ωPBE): 5.41 eV, indirect, from a point near k = (0.08, 0, 0) to a point near k = (0.25, 0, 0). At their nearest, the two edges' k-points lie 0.11 Å⁻¹ apart. The least direct gap is 5.43 eV, at a point near k = (0.17, 0, 0). Spin–orbit coupling, which is left out, may narrow this gap. In our tests on 202 insulators with thallium, pooled over methods from PBE and r²SCAN to hybrids and G₀W₀, it took 0.15 eV off the gap in the median, and up to 1.0. r²SCAN's own gap is 0.72 eV, and its least direct gap is 0.74 eV. Here k is in the reciprocal axes of the conventional cell."]}, "run_times": {"this_calculation": ["LC-ωPBE single point (20 atoms, 32 k-points): 72 s on 32 vCPUs (AMD EPYC).", "The DFT code, double-range-separated hybrid single point with band energies (20 atoms, 32 k-points, bands at 5 k-points): 2.0 min on 32 vCPUs (AMD EPYC).", "Together these used 1.7 vCPU-hours."]}}